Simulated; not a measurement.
{"formula": "RbK3Na2Br6", "space_group": "C2/m", "property": "electric field gradients and quadrupole couplings", "method": {"name": "r²SCAN+rVV10", "program": "dft", "known_error": "In our tests on 74 crystals, 83 quadrupole couplings of various elements lay typically 10% from the measured ones, and within 25% four times in five, though small ones can be far off."}, "notes": ["The gradients are for atoms at rest. Vzz is the tensor's principal value of largest size. A coupling is the size of eQVzz/h, for the isotope's tabulated quadrupole moment Q (Stone, IAEA, INDC(NDS)-0833, 2021). A site's number counts its element's sites in the structure's order.", "The remaining notes are on the crystal's structure and ground state.", "The gap of a halide in r²SCAN+rVV10 is typically 25 to 35% too narrow, by our tests."], "values": {"sites": {"Rb": {"Vzz_1e21_V_per_m2": -2.29, "asymmetry": 0.39, "isotope": "87Rb", "quadrupole_coupling_size_MHz": 7.4, "highest_NQR_line_MHz": 3.79}, "K1": {"Vzz_1e21_V_per_m2": 1.26, "asymmetry": 0.05, "isotope": "39K", "quadrupole_coupling_size_MHz": 1.84, "highest_NQR_line_MHz": 0.922}, "K2": {"Vzz_1e21_V_per_m2": 0.57, "asymmetry": 0.65, "isotope": "39K", "quadrupole_coupling_size_MHz": 0.836, "highest_NQR_line_MHz": 0.447}, "Na": {"Vzz_1e21_V_per_m2": 0.141, "asymmetry": 0.44, "isotope": "23Na", "quadrupole_coupling_size_MHz": 0.355, "highest_NQR_line_MHz": 0.183}, "Br1": {"Vzz_1e21_V_per_m2": -3.78, "asymmetry": 0.16, "Vzz_axis": "along its bonds to K and Rb", "isotope": "79Br", "quadrupole_coupling_size_MHz": 28.2, "highest_NQR_line_MHz": 14.2}, "Br2": {"Vzz_1e21_V_per_m2": -0.88, "asymmetry": 0.27, "Vzz_axis": "at 31° to its shortest bond (to Na)", "isotope": "79Br", "quadrupole_coupling_size_MHz": 6.58, "highest_NQR_line_MHz": 3.33}, "Br3": {"Vzz_1e21_V_per_m2": 4.42, "asymmetry": 0.05, "Vzz_axis": "along its bonds to K and Na", "isotope": "79Br", "quadrupole_coupling_size_MHz": 33.0, "highest_NQR_line_MHz": 16.5}}}, "structure": {"cell": {"a": 19.684, "b": 4.513, "c": 9.103, "beta": 103.32}, "sites": [["Rb", "2a", 0, 0, 0], ["K", "2c", 0, 0, 0.5], ["K", "4i", 0.3367, 0, 0.1693], ["Na", "4i", 0.3287, 0, 0.6586], ["Br", "4i", 0.1715, 0, 0.1053], ["Br", "4i", 0.172, 0, 0.5702], ["Br", "4i", 0.49, 0, 0.7346]], "relaxed_in": "r²SCAN+rVV10", "starting_structure": "a calculated one from the Alexandria database"}, "ground_state": {"method": "r²SCAN+rVV10", "program": "dft", "energy_above_hull_meV_per_atom": 29, "magnetic_order": "none"}, "notes_on_the_results": {"notes": ["By Löwdin's projections, Br1's p orbital along the axis of Vzz holds 1.93 electrons, and the two across it 1.92 each on average; Br2's p orbital along the axis of Vzz holds 1.92 electrons, and the two across it 1.92 each on average; Br3's p orbital along the axis of Vzz holds 1.92 electrons, and the two across it 1.93 each on average. These counts move charge from anions to cations, so they compare only between sites with like neighbours, and to about 0.03 electron. In our tests an imbalance of under 0.2 electron followed the gradient poorly."]}, "run_times": {"this_property": ["r²SCAN+rVV10 single point with electric field gradients (12 atoms, 108 k-points): 14 s on 16 vCPUs (Intel Xeon).", "r²SCAN+rVV10 single point (12 atoms, 108 k-points): 16 s on 16 vCPUs (Intel Xeon).", "Together these used 8.0 vCPU-minutes."]}}